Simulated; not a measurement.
{"material": "amorphous La₀.₉Si₀.₁O₁.₅₅ on Si", "family": "amorphous insulators on silicon, germanium and other cubic channels", "design": {"channel": "Si", "host": "La", "guest": "Si", "share": 0.1, "nitrogen": 0}, "what": "one periodic stack of amorphous La₀.₉Si₀.₁O₁.₅₅ and Si(001), with two interfaces", "formula": "La36O78Si92", "method": "A stack is periodic, with two abrupt interfaces on Si(001), and has no native oxide, interlayer, hydrogen or fixed charge. The insulator has just enough extra anions to take the electrons of the faces' cut bonds. The insulator was melted and quenched between the faces by the learned potential PET-MAD, with every mass set to 25 u, under restraints that keep the channel whole, its back bonds free of anions, the anions apart and the film unpolarised. Then r²SCAN relaxed it for up to about eight steps at one k-point, with the channel's inner planes held, and lined up the two sides by the potentials at their atoms. The insulator's edges are medians over 6 cells of the glass alone, which PET-MAD quenched and r²SCAN relaxed. They are from PBE0 with 1/ε∞ of exact exchange, in one snapshot of PET-MAD's zero-point and 300 K vibrations. The channel's edges are HSE06's at r²SCAN's lattice, with the valence edge raised as spin–orbit coupling raises r²SCAN's. The code is our DFT code, but for the channel's lattice and spin–orbit shift and the glass's ε∞, which are VASP's.", "check_against_measurements": {"summary": "This method failed its check, against internal photoemission from one group on 12 channels and photoemission from seven groups on silicon. Between channels, a change in the insulator's conduction edge over the channel's valence edge was 0.68 eV off (root mean square), where 0.5 was allowed and predicting no change gives 0.70. A change of insulator was 0.69 eV off for electrons, against 0.64, and 0.87 for holes, against 0.92. Without silica, both were about twice as far off as predicting no change. Against internal photoemission, the conduction edges of insulators other than silica lay 0.5 eV too low on silicon, on average, and 0.5 eV too high on germanium. Barriers for holes were 0.7 eV too high on average, and Al₂O₃'s and HfO₂'s on silicon 0.9 to 2.3 eV too high. Nine of the alloy channels weren't compared, SiGe among them. The channel's gap, which the barrier for electrons subtracts, is unchecked, as are the density, the permittivity and the bonds.", "properties": {}}, "caveats": ["The potential feels no long-range field, and it sets where the ions near the interface end up, and so the interface's dipole. Melting eight pairs again in r²SCAN moved their mean barriers by up to 0.7 eV, and the standard errors leave that out.", "A stack has a gap if r²SCAN gives it over 0.3 eV at its one k-point. The others are averaged in, and the mean is unsound if they are the majority.", "By our own rule, a cell is partly crystallised if its cations' strongest Bragg peak is over half a perfect crystal's. Glassy ones have 0.15 to 0.4 of it, and some lie between.", "The hybrid's gaps of these glasses can miss those of real films by about 2 eV either way. Silica's is 9.9 eV against a measured 8.9 (Afanas'ev and Stesmans, 2000)."], "against_photoemission": "This very pair wasn't compared. In the check's AlLaO₃ on Si, the insulator's conduction edge over the channel's valence edge is within 0.1 eV of one group's measured value, and the barrier for holes is 0.36 eV above what follows from that group's gap of the insulator. In the check's LaLuO₃ on Si, the insulator's conduction edge over the channel's valence edge is 0.12 eV below one group's measured value, and the barrier for holes is 0.21 eV above what follows from that group's gap of the insulator. In the check's LaScO₃ on Si, the insulator's conduction edge over the channel's valence edge is 0.18 eV below one group's measured value, and the barrier for holes is within 0.1 eV of what follows from that group's gap of the insulator. This design may miss by another amount.", "this_stack": {"electron_barrier_ev": 2.14, "hole_barrier_ev": 2.185, "r2scan_gap_at_one_k_point_ev": 1.229}, "mean_of_all_stacks": {"electron_barrier_ev": 1.986, "hole_barrier_ev": 2.338, "percent_with_a_gap": 100.0}, "partly_crystallised": false, "strongest_bragg_peak_of_the_cations": 0.362, "mean_atom_of_the_channel_faces": {"bonds_to_insulator_anions": 2.0, "bonds_to_insulator_cations": 0.0, "bonds_along_the_face": 0.0, "share_with_under_four_bonds": 0.0}, "largest_force_left_ev_angstrom": 0.067, "quench_ps": 13.8, "structure_from_learned_potential": {"lattice_angstrom": [[10.88, 0.0, 0.0], [0.0, 10.88, 0.0], [0.0, 0.0, 31.606]], "sites_fractional": [["Si", 0.0048, 0.0288, 0.4364], ["Si", 0.2323, 0.2264, 0.4343], ["Si", 0.0101, 0.5236, 0.4265], ["Si", 0.2164, 0.7367, 0.4303], ["Si", 0.5183, 0.0157, 0.4326], ["Si", 0.7258, 0.2341, 0.4371], ["Si", 0.5116, 0.5346, 0.4288], ["Si", 0.74, 0.727, 0.4226], ["Si", 0.1262, 0.3719, 0.3898], ["Si", 0.3726, 0.1213, 0.3906], ["Si", 0.1111, 0.8831, 0.3909], ["Si", 0.368, 0.6366, 0.3869], ["Si", 0.6171, 0.3745, 0.3921], ["Si", 0.8695, 0.1338, 0.3902], ["Si", 0.6264, 0.8798, 0.3868], ["Si", 0.8749, 0.6201, 0.3806], ["Si", 0.9989, 0.2516, 0.3455], ["Si", 0.2473, 0.9973, 0.3463], ["Si", 0.0006, 0.7549, 0.3434], ["Si", 0.25, 0.4991, 0.3454], ["Si", 0.4967, 0.2493, 0.3464], ["Si", 0.7537, 0.0036, 0.3448], ["Si", 0.4995, 0.7541, 0.344], ["Si", 0.7434, 0.4905, 0.344], ["Si", 0.125, 0.125, 0.3012], ["Si", 0.375, 0.375, 0.3012], ["Si", 0.125, 0.625, 0.3012], ["Si", 0.375, 0.875, 0.3012], ["Si", 0.625, 0.125, 0.3012], ["Si", 0.875, 0.375, 0.3012], ["Si", 0.625, 0.625, 0.3012], ["Si", 0.875, 0.875, 0.3012], ["Si", 0.0, 0.0, 0.2582], ["Si", 0.25, 0.25, 0.2582], ["Si", 0.0, 0.5, 0.2582], ["Si", 0.25, 0.75, 0.2582], ["Si", 0.5, 0.0, 0.2582], ["Si", 0.75, 0.25, 0.2582], ["Si", 0.5, 0.5, 0.2582], ["Si", 0.75, 0.75, 0.2582], ["Si", 0.125, 0.375, 0.2151], ["Si", 0.375, 0.125, 0.2151], ["Si", 0.125, 0.875, 0.2151], ["Si", 0.375, 0.625, 0.2151], ["Si", 0.625, 0.375, 0.2151], ["Si", 0.875, 0.125, 0.2151], ["Si", 0.625, 0.875, 0.2151], ["Si", 0.875, 0.625, 0.2151], ["Si", 0.0, 0.25, 0.1721], ["Si", 0.25, 0.0, 0.1721], ["Si", 0.0, 0.75, 0.1721], ["Si", 0.25, 0.5, 0.1721], ["Si", 0.5, 0.25, 0.1721], ["Si", 0.75, 0.0, 0.1721], ["Si", 0.5, 0.75, 0.1721], ["Si", 0.75, 0.5, 0.1721], ["Si", 0.125, 0.125, 0.1291], ["Si", 0.375, 0.375, 0.1291], ["Si", 0.125, 0.625, 0.1291], ["Si", 0.375, 0.875, 0.1291], ["Si", 0.625, 0.125, 0.1291], ["Si", 0.875, 0.375, 0.1291], ["Si", 0.625, 0.625, 0.1291], ["Si", 0.875, 0.875, 0.1291], ["Si", 0.0027, 0.9973, 0.0849], ["Si", 0.2529, 0.247, 0.0843], ["Si", 0.0044, 0.4959, 0.0864], ["Si", 0.2499, 0.7507, 0.0873], ["Si", 0.5025, 0.9977, 0.0865], ["Si", 0.7489, 0.251, 0.086], ["Si", 0.5021, 0.4978, 0.0852], ["Si", 0.752, 0.7492, 0.085], ["Si", 0.1296, 0.3742, 0.0409], ["Si", 0.3793, 0.1171, 0.0416], ["Si", 0.1312, 0.872, 0.0416], ["Si", 0.3749, 0.6272, 0.0451], ["Si", 0.6286, 0.3767, 0.0401], ["Si", 0.8716, 0.1215, 0.0441], ["Si", 0.6279, 0.8769, 0.0422], ["Si", 0.8843, 0.624, 0.0439], ["Si", 0.9751, 0.2649, 0.003], ["Si", 0.2752, 0.9711, 0.9971], ["Si", 0.0289, 0.7241, 0.0003], ["Si", 0.2429, 0.521, 0.9994], ["Si", 0.528, 0.2195, 0.0002], ["Si", 0.7376, 0.0139, 0.9978], ["Si", 0.4839, 0.7662, 0.0026], ["Si", 0.7811, 0.4879, 0.9993], ["La", 0.9631, 0.002, 0.5679], ["O", 0.864, 0.7884, 0.7302], ["Si", 0.9421, 0.5005, 0.8159], ["Si", 0.1413, 0.0296, 0.6432], ["O", 0.8853, 0.5536, 0.8611], ["O", 0.4699, 0.0656, 0.6265], ["La", 0.3619, 0.0736, 0.5608], ["La", 0.1083, 0.2221, 0.7345], ["La", 0.6983, 0.2627, 0.5671], ["O", 0.0793, 0.6683, 0.6496], ["O", 0.4733, 0.2629, 0.9549], ["O", 0.8971, 0.5568, 0.5589], ["O", 0.4921, 0.9468, 0.4775], ["O", 0.9932, 0.0011, 0.6444], ["O", 0.8066, 0.7624, 0.4669], ["O", 0.7936, 0.96, 0.9546], ["La", 0.6558, 0.7183, 0.7046], ["O", 0.0947, 0.4255, 0.9036], ["O", 0.1795, 0.158, 0.6674], ["O", 0.2905, 0.4797, 0.6456], ["O", 0.4548, 0.52, 0.4756], ["O", 0.1167, 0.624, 0.4415], ["O", 0.6589, 0.3602, 0.8871], ["O", 0.8018, 0.9936, 0.7868], ["O", 0.2521, 0.5951, 0.7206], ["O", 0.5743, 0.1326, 0.8198], ["Si", 0.1424, 0.9364, 0.7638], ["O", 0.0968, 0.9685, 0.8125], ["La", 0.9147, 0.8194, 0.8051], ["O", 0.659, 0.3101, 0.6413], ["O", 0.8593, 0.5508, 0.7769], ["La", 0.1216, 0.3268, 0.6091], ["O", 0.756, 0.8325, 0.6472], ["La", 0.4591, 0.2831, 0.7729], ["O", 0.9506, 0.2298, 0.5643], ["La", 0.8405, 0.9846, 0.7063], ["La", 0.5973, 0.8906, 0.6043], ["O", 0.2582, 0.6535, 0.8696], ["La", 0.738, 0.7749, 0.9075], ["O", 0.0117, 0.207, 0.9575], ["La", 0.9805, 0.0208, 0.9114], ["O", 0.1162, 0.1306, 0.4475], ["O", 0.7437, 0.0257, 0.5623], ["La", 0.5922, 0.9076, 0.8032], ["O", 0.1268, 0.1487, 0.8823], ["La", 0.411, 0.7857, 0.8984], ["O", 0.3113, 0.2741, 0.5907], ["O", 0.9447, 0.3514, 0.8223], ["O", 0.9366, 0.8318, 0.878], ["La", 0.7203, 0.9395, 0.4971], ["O", 0.0822, 0.5534, 0.8103], ["O", 0.3163, 0.4679, 0.9591], ["La", 0.4484, 0.2753, 0.6519], ["La", 0.0688, 0.642, 0.8994], ["La", 0.6354, 0.5576, 0.8164], ["O", 0.8208, 0.5669, 0.6788], ["La", 0.2866, 0.7123, 0.6272], ["O", 0.4828, 0.7778, 0.6587], ["La", 0.8825, 0.352, 0.9021], ["O", 0.7807, 0.2781, 0.4824], ["O", 0.6353, 0.1212, 0.9833], ["O", 0.5359, 0.696, 0.7715], ["O", 0.2966, 0.6195, 0.5553], ["O", 0.6174, 0.9179, 0.7253], ["La", 0.2255, 0.4012, 0.8431], ["La", 0.0187, 0.6321, 0.7193], ["La", 0.2736, 0.071, 0.8375], ["O", 0.1339, 0.4152, 0.5423], ["O", 0.54, 0.7038, 0.9605], ["La", 0.789, 0.1971, 0.8024], ["O", 0.4921, 0.1684, 0.7129], ["Si", 0.2471, 0.4671, 0.6948], ["O", 0.0471, 0.0067, 0.7329], ["O", 0.585, 0.9204, 0.8895], ["O", 0.2796, 0.9933, 0.7575], ["La", 0.3884, 0.3959, 0.5332], ["O", 0.3858, 0.8632, 0.8311], ["O", 0.1015, 0.4171, 0.6954], ["O", 0.1355, 0.6211, 0.9831], ["O", 0.6073, 0.4505, 0.5496], ["O", 0.3614, 0.2435, 0.8775], ["O", 0.2372, 0.243, 0.7938], ["O", 0.2479, 0.7797, 0.4779], ["O", 0.1596, 0.0677, 0.5923], ["La", 0.5903, 0.151, 0.8942], ["O", 0.7242, 0.7608, 0.8318], ["La", 0.3202, 0.6769, 0.7912], ["O", 0.9411, 0.0083, 0.4827], ["La", 0.4296, 0.7393, 0.5141], ["O", 0.5121, 0.2092, 0.5429], ["O", 0.222, 0.0258, 0.9534], ["La", 0.092, 0.6307, 0.5256], ["O", 0.8773, 0.3739, 0.9871], ["O", 0.975, 0.7686, 0.9558], ["O", 0.405, 0.4791, 0.8088], ["O", 0.5535, 0.6301, 0.881], ["O", 0.1313, 0.7878, 0.7611], ["La", 0.4209, 0.9746, 0.6963], ["La", 0.7387, 0.5725, 0.5143], ["O", 0.2735, 0.2746, 0.4802], ["La", 0.8968, 0.6867, 0.6176], ["O", 0.0102, 0.7956, 0.5633], ["La", 0.5384, 0.4797, 0.9324], ["O", 0.3785, 0.8646, 0.9824], ["O", 0.6291, 0.1167, 0.447], ["O", 0.9496, 0.491, 0.4723], ["O", 0.3989, 0.859, 0.5715], ["O", 0.329, 0.3577, 0.7153], ["O", 0.63, 0.6298, 0.4393], ["O", 0.2316, 0.9173, 0.6556], ["O", 0.7467, 0.5387, 0.9525], ["La", 0.2331, 0.2493, 0.9374], ["O", 0.8821, 0.2153, 0.7303], ["La", 0.0107, 0.2958, 0.5006], ["La", 0.7665, 0.3733, 0.7012], ["O", 0.8222, 0.153, 0.8798], ["O", 0.6576, 0.368, 0.7662], ["O", 0.6442, 0.7703, 0.5387]]}, "structure_after_r2scan": {"lattice_angstrom": [[10.88, 0.0, 0.0], [0.0, 10.88, 0.0], [0.0, 0.0, 31.606]], "sites_fractional": [["Si", 0.0044, 0.0306, 0.4349], ["Si", 0.2316, 0.2283, 0.4332], ["Si", 0.0092, 0.525, 0.4253], ["Si", 0.216, 0.7377, 0.4291], ["Si", 0.5188, 0.017, 0.4316], ["Si", 0.7261, 0.2354, 0.4357], ["Si", 0.5103, 0.5364, 0.4277], ["Si", 0.7393, 0.7275, 0.4215], ["Si", 0.1264, 0.3735, 0.3891], ["Si", 0.3719, 0.122, 0.3901], ["Si", 0.1109, 0.8841, 0.3902], ["Si", 0.3679, 0.6381, 0.3859], ["Si", 0.6157, 0.3754, 0.3917], ["Si", 0.8689, 0.1351, 0.3891], ["Si", 0.6256, 0.8812, 0.3859], ["Si", 0.8735, 0.6207, 0.3794], ["Si", 0.9997, 0.2519, 0.3448], ["Si", 0.2472, 0.9975, 0.3457], ["Si", 0.0009, 0.7551, 0.3429], ["Si", 0.2502, 0.4999, 0.3447], ["Si", 0.4969, 0.249, 0.3459], ["Si", 0.7538, 0.0038, 0.3441], ["Si", 0.5001, 0.7543, 0.3433], ["Si", 0.7425, 0.49, 0.3434], ["Si", 0.125, 0.125, 0.3012], ["Si", 0.375, 0.375, 0.3012], ["Si", 0.125, 0.625, 0.3012], ["Si", 0.375, 0.875, 0.3012], ["Si", 0.625, 0.125, 0.3012], ["Si", 0.875, 0.375, 0.3012], ["Si", 0.625, 0.625, 0.3012], ["Si", 0.875, 0.875, 0.3012], ["Si", 0.0, 0.0, 0.2582], ["Si", 0.25, 0.25, 0.2582], ["Si", 0.0, 0.5, 0.2582], ["Si", 0.25, 0.75, 0.2582], ["Si", 0.5, 0.0, 0.2582], ["Si", 0.75, 0.25, 0.2582], ["Si", 0.5, 0.5, 0.2582], ["Si", 0.75, 0.75, 0.2582], ["Si", 0.125, 0.375, 0.2151], ["Si", 0.375, 0.125, 0.2151], ["Si", 0.125, 0.875, 0.2151], ["Si", 0.375, 0.625, 0.2151], ["Si", 0.625, 0.375, 0.2151], ["Si", 0.875, 0.125, 0.2151], ["Si", 0.625, 0.875, 0.2151], ["Si", 0.875, 0.625, 0.2151], ["Si", 0.0, 0.25, 0.1721], ["Si", 0.25, 0.0, 0.1721], ["Si", 0.0, 0.75, 0.1721], ["Si", 0.25, 0.5, 0.1721], ["Si", 0.5, 0.25, 0.1721], ["Si", 0.75, 0.0, 0.1721], ["Si", 0.5, 0.75, 0.1721], ["Si", 0.75, 0.5, 0.1721], ["Si", 0.125, 0.125, 0.1291], ["Si", 0.375, 0.375, 0.1291], ["Si", 0.125, 0.625, 0.1291], ["Si", 0.375, 0.875, 0.1291], ["Si", 0.625, 0.125, 0.1291], ["Si", 0.875, 0.375, 0.1291], ["Si", 0.625, 0.625, 0.1291], ["Si", 0.875, 0.875, 0.1291], ["Si", 0.0023, 0.9978, 0.0855], ["Si", 0.2529, 0.247, 0.0845], ["Si", 0.0039, 0.4966, 0.0863], ["Si", 0.2511, 0.7493, 0.0877], ["Si", 0.5029, 0.997, 0.0865], ["Si", 0.7492, 0.2504, 0.0861], ["Si", 0.5025, 0.4972, 0.0854], ["Si", 0.753, 0.7481, 0.0852], ["Si", 0.129, 0.3738, 0.0412], ["Si", 0.3792, 0.1178, 0.0418], ["Si", 0.1313, 0.8723, 0.0432], ["Si", 0.3753, 0.6252, 0.0454], ["Si", 0.6285, 0.3761, 0.0402], ["Si", 0.8715, 0.1205, 0.0442], ["Si", 0.6279, 0.8743, 0.0427], ["Si", 0.8844, 0.6252, 0.0431], ["Si", 0.9747, 0.2652, 0.0032], ["Si", 0.2748, 0.9699, 0.9985], ["Si", 0.0325, 0.7263, 0.0005], ["Si", 0.2429, 0.5193, 0.9997], ["Si", 0.5278, 0.2196, 0.0], ["Si", 0.7357, 0.0124, 0.9985], ["Si", 0.4831, 0.7646, 0.0029], ["Si", 0.7804, 0.487, 0.9994], ["La", 0.9653, 0.9994, 0.5668], ["O", 0.8681, 0.7866, 0.7289], ["Si", 0.9438, 0.5013, 0.8159], ["Si", 0.1447, 0.0264, 0.6411], ["O", 0.8888, 0.554, 0.8616], ["O", 0.474, 0.0643, 0.6243], ["La", 0.3651, 0.0722, 0.5591], ["La", 0.1133, 0.2177, 0.732], ["La", 0.7002, 0.2627, 0.5655], ["O", 0.0824, 0.6615, 0.6483], ["O", 0.4751, 0.2626, 0.9545], ["O", 0.8982, 0.5537, 0.5583], ["O", 0.493, 0.9473, 0.4763], ["O", 0.996, 0.0005, 0.6424], ["O", 0.8098, 0.7627, 0.4648], ["O", 0.7907, 0.9568, 0.9554], ["La", 0.6573, 0.7175, 0.7038], ["O", 0.0982, 0.4217, 0.9027], ["O", 0.1846, 0.1555, 0.6646], ["O", 0.2971, 0.4784, 0.6441], ["O", 0.4507, 0.5227, 0.474], ["O", 0.1164, 0.6252, 0.4393], ["O", 0.6591, 0.3632, 0.8852], ["O", 0.8041, 0.9913, 0.7853], ["O", 0.2536, 0.5909, 0.7195], ["O", 0.5767, 0.131, 0.8184], ["Si", 0.1458, 0.9339, 0.7605], ["O", 0.0978, 0.97, 0.8084], ["La", 0.9179, 0.8185, 0.8042], ["O", 0.6622, 0.3079, 0.6389], ["O", 0.8603, 0.5531, 0.7774], ["La", 0.1238, 0.3256, 0.6082], ["O", 0.7595, 0.8316, 0.6458], ["La", 0.4619, 0.2803, 0.7713], ["O", 0.9531, 0.2306, 0.5641], ["La", 0.8442, 0.9814, 0.7046], ["La", 0.6011, 0.8886, 0.6027], ["O", 0.2588, 0.6538, 0.8695], ["La", 0.7374, 0.7716, 0.906], ["O", 0.0136, 0.2069, 0.9582], ["La", 0.9834, 0.0124, 0.9149], ["O", 0.1144, 0.1336, 0.4457], ["O", 0.7448, 0.0255, 0.56], ["La", 0.5937, 0.9064, 0.8022], ["O", 0.1278, 0.1362, 0.8833], ["La", 0.412, 0.7884, 0.8976], ["O", 0.3125, 0.2716, 0.5889], ["O", 0.943, 0.3519, 0.8222], ["O", 0.9407, 0.8306, 0.8775], ["La", 0.7224, 0.9388, 0.4955], ["O", 0.084, 0.5529, 0.8095], ["O", 0.3156, 0.4662, 0.9594], ["La", 0.4505, 0.2737, 0.6496], ["La", 0.0718, 0.6401, 0.8993], ["La", 0.6366, 0.554, 0.8158], ["O", 0.8235, 0.5631, 0.6787], ["La", 0.2897, 0.7104, 0.6262], ["O", 0.4859, 0.7749, 0.6575], ["La", 0.8857, 0.3494, 0.9009], ["O", 0.7815, 0.2799, 0.4808], ["O", 0.6342, 0.1194, 0.9842], ["O", 0.5365, 0.6943, 0.7705], ["O", 0.2994, 0.6201, 0.5542], ["O", 0.6192, 0.916, 0.7238], ["La", 0.2312, 0.4023, 0.8419], ["La", 0.02, 0.6273, 0.7186], ["La", 0.272, 0.0692, 0.8356], ["O", 0.1357, 0.4169, 0.5415], ["O", 0.5371, 0.7025, 0.9604], ["La", 0.7926, 0.1945, 0.8012], ["O", 0.4971, 0.1685, 0.7106], ["Si", 0.2498, 0.4641, 0.6929], ["O", 0.0531, 0.0036, 0.7285], ["O", 0.585, 0.9205, 0.8887], ["O", 0.2839, 0.99, 0.7546], ["La", 0.389, 0.3971, 0.5325], ["O", 0.3848, 0.8644, 0.8302], ["O", 0.1045, 0.4123, 0.6923], ["O", 0.1369, 0.6212, 0.9839], ["O", 0.6074, 0.4525, 0.5474], ["O", 0.3608, 0.242, 0.8762], ["O", 0.2379, 0.2428, 0.7924], ["O", 0.2479, 0.78, 0.4766], ["O", 0.1628, 0.061, 0.5899], ["La", 0.5951, 0.1508, 0.8927], ["O", 0.7262, 0.7602, 0.8311], ["La", 0.3221, 0.6778, 0.7898], ["O", 0.9424, 0.0085, 0.4813], ["La", 0.4314, 0.7394, 0.5128], ["O", 0.5134, 0.2115, 0.5414], ["O", 0.2187, 0.0211, 0.9548], ["La", 0.0947, 0.6305, 0.525], ["O", 0.8763, 0.3729, 0.9871], ["O", 0.9854, 0.777, 0.9558], ["O", 0.4092, 0.4784, 0.8079], ["O", 0.5531, 0.6328, 0.8801], ["O", 0.1346, 0.7851, 0.759], ["La", 0.4255, 0.9739, 0.6942], ["La", 0.7417, 0.5724, 0.5135], ["O", 0.273, 0.2736, 0.4793], ["La", 0.8995, 0.6837, 0.6173], ["O", 0.0127, 0.7933, 0.5623], ["La", 0.5374, 0.4798, 0.9306], ["O", 0.3782, 0.8641, 0.9839], ["O", 0.6302, 0.1174, 0.4454], ["O", 0.9497, 0.4923, 0.4711], ["O", 0.4032, 0.8588, 0.5699], ["O", 0.3311, 0.3541, 0.7134], ["O", 0.6294, 0.6308, 0.4383], ["O", 0.2342, 0.9142, 0.6543], ["O", 0.7448, 0.5388, 0.9529], ["La", 0.2339, 0.2458, 0.9361], ["O", 0.8855, 0.2132, 0.7288], ["La", 0.0112, 0.2975, 0.5004], ["La", 0.7663, 0.3685, 0.6998], ["O", 0.8211, 0.1527, 0.8804], ["O", 0.6603, 0.3657, 0.7655], ["O", 0.6484, 0.7693, 0.5371]]}, "definitions": "The barrier for holes is the channel's valence edge less the insulator's, and that for electrons is the insulator's conduction edge less the channel's. By our own rule, the glass's valence edge passes over one filled level for every 20 anions, which in oxides usually puts it 0.2 to 0.7 eV under the highest, and with nitrogen can put it further. Its conduction edge passes over up to as many empty levels that are spread over fewer than ten atoms.", "run_times": ["r²SCAN and HSE06 on the channel's crystal in our DFT code (8 atoms): 26 s on 16 vCPUs (Intel Xeon).", "melt, quench and vibrations of the glass with PET-MAD, 6 runs (97 atoms): 786 to 857 s each on 4 vCPUs (Intel Xeon).", "r²SCAN relaxation of the glass in our DFT code, 6 runs (97 atoms): 129 to 767 s each on 16 vCPUs (AMD EPYC, Intel Xeon).", "levels of the glass in our DFT code, once with HSE06 and twice with dielectric-dependent PBE0, 6 runs (97 atoms): 252 to 488 s each on 16 vCPUs (AMD EPYC, Intel Xeon).", "melt and quench of the insulator on the channel with PET-MAD, 10 runs (206 atoms): 1,014 to 1,780 s each on 16 vCPUs (AMD EPYC).", "r²SCAN relaxation of the stack in our DFT code, 10 runs (206 atoms): 138 to 245 s each on 16 vCPUs (AMD EPYC, Intel Xeon)."]}